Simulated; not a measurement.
{"formula": "C28H32N6", "space_group": "P-1", "property": "relaxed structure and formation energy", "method": {"name": "r²SCAN+rVV10", "program": "dft", "known_error": "On molecular and organic crystals with hydrogen in our tests, none with a Hubbard U, it put 14 formation energies 0.1 eV per atom below their measured enthalpies, and made volumes 5% too small, on average. Its competing phases and elements may have used any of our builds. Put on one zero, their energies agreed within 0.13 meV per atom in nine of ten, but about one magnetic run in fifty ended in another state."}, "notes": ["The hull is built from a list of measured and predicted phases of these elements, in the same method. Most of those were relaxed by a learned potential and then loosely by DFT, which in a few left the potential's cell as it was.", "The formation energy leaves out zero-point energy, which matters with so much hydrogen.", "The cohesive energy is relative to free atoms, and not to free molecules.", "An organic compound can lie far above the hull and still keep, since its bonds change only over high barriers.", "The groups are judged by their atoms' distances, and leave out bonds to metals.", "A label such as C1 counts that element's sites, in the structure's order.", "The formation energy is relative to graphite, H₂ molecules and N₂ molecules.", "Our list of phases has no other structure of this formula, so none was compared.", "In a crystal of molecules, the gap in r²SCAN+rVV10 was typically 35 to 45% narrower than by G₀W₀ in our tests."], "values": {"formation_energy_eV_per_atom": -0.022, "energy_above_hull_meV_per_atom": 179, "cohesive_energy_eV_per_atom": 4.86, "band_gap_eV": 3.43, "gap_is_direct": false, "least_direct_gap_eV": 3.44, "density_g_per_cm3": 1.27, "volume_Å3_per_atom": 8.98, "magnetic_order": "none", "covalent_groups_of_non_metals_per_formula_unit": {"C28H32N6": 1}, "dimensions_of_bonding": 0, "is_polar": false, "nearest_neighbours_Å": {"C–H": 1.08, "C–N": 1.34}, "neighbours": {"C1, C4, C6, C8, C9 and C13": "1 H at 1.08 to 1.09 Å and 2 C at 1.38 to 1.40 Å (C–C–C 118 to 119°)", "C2 and C14": "1 H at 1.09 Å, 1 N at 1.34 Å and 1 C at 1.39 Å (N–C–C 123 to 124°)", "C3 and C10": "1 N at 1.34 Å and 2 C at 1.39 to 1.51 Å", "C5": "2 H at 1.09 and 1.10 Å (105° apart) and 2 C at 1.52 Å (C–C–C 113°)", "C7, C11 and C12": "2 H at 1.09 to 1.11 Å (106 to 108° apart), 1 N at 1.46 Å and 1 C at 1.50 to 1.52 Å (N–C–C 111 to 114°)", "H1, H2, H3, H4, H5, H6, H7, H8, H9, H10, H11, H12, H13, H14, H15 and H16": "1 C at 1.08 to 1.11 Å", "N1 and N3": "2 C at 1.34 Å (118° apart)", "N2": "3 C at 1.46 Å"}, "lowest_mixture_of_other_formulas": [{"formula": "C", "share_of_atoms": 0.371}, {"formula": "NH3", "space_group": "P2_13", "share_of_atoms": 0.364, "formation_energy_eV_per_atom": -0.365, "structure_is_from": "the Materials Project"}, {"formula": "CH4", "space_group": "I-43m", "share_of_atoms": 0.265, "formation_energy_eV_per_atom": -0.258, "structure_is_from": "the Materials Project"}], "energy_above_that_mixture_meV_per_atom": 179}, "structure": {"cell": {"a": 6.132, "b": 9.138, "c": 11.513, "alpha": 101.73, "beta": 94.87, "gamma": 108.15}, "sites": [["C", "2i", 0.0029, 0.447, 0.1356], ["C", "2i", 0.0267, 0.9008, 0.7384], ["C", "2i", 0.0455, 0.1043, 0.6472], ["C", "2i", 0.0592, 0.333, 0.057], ["C", "2i", 0.1245, 0.5059, 0.4928], ["C", "2i", 0.1184, 0.7869, 0.0248], ["C", "2i", 0.1919, 0.2409, 0.6029], ["C", "2i", 0.1942, 0.9287, 0.3608], ["C", "2i", 0.2119, 0.1396, 0.2649], ["C", "2i", 0.2288, 0.5607, 0.8714], ["C", "2i", 0.2722, 0.5198, 0.61], ["C", "2i", 0.2949, 0.4338, 0.7921], ["C", "2i", 0.3251, 0.0525, 0.3167], ["C", "2i", 0.3441, 0.7859, 0.0252], ["H", "2i", 0.0822, 0.8791, 0.0873], ["H", "2i", 0.1209, 0.8357, 0.7786], ["H", "2i", 0.1239, 0.4042, 0.4231], ["H", "2i", 0.134, 0.5434, 0.2011], ["H", "2i", 0.1279, 0.2238, 0.5078], ["H", "2i", 0.2064, 0.6105, 0.4594], ["H", "2i", 0.2383, 0.3366, 0.0577], ["H", "2i", 0.2464, 0.3278, 0.8279], ["H", "2i", 0.2752, 0.8567, 0.4006], ["H", "2i", 0.283, 0.63, 0.673], ["H", "2i", 0.3052, 0.2348, 0.2263], ["H", "2i", 0.3722, 0.2402, 0.61], ["H", "2i", 0.4522, 0.5306, 0.5957], ["H", "2i", 0.4857, 0.4733, 0.798], ["H", "2i", 0.4875, 0.8767, 0.0885], ["H", "2i", 0.5108, 0.0767, 0.321], ["N", "2i", 0.1545, 0.0195, 0.6955], ["N", "2i", 0.1775, 0.3911, 0.6685], ["N", "2i", 0.3998, 0.6755, 0.95]], "relaxed_in": "r²SCAN+rVV10", "before_relaxation": {"source": "a measured one from the Crystallography Open Database", "space_group": "P-1", "cell": {"a": 6.194, "b": 9.242, "c": 11.68, "alpha": 101.76, "beta": 96.95, "gamma": 106.29}, "sites": [["C", "2i", 0.0008, 0.446, 0.1355], ["C", "2i", 0.0194, 0.9034, 0.7371], ["C", "2i", 0.0422, 0.1068, 0.6494], ["C", "2i", 0.0539, 0.3306, 0.0589], ["C", "2i", 0.1214, 0.5005, 0.4941], ["C", "2i", 0.1226, 0.7862, 0.0209], ["C", "2i", 0.1892, 0.2385, 0.6076], ["C", "2i", 0.1936, 0.9203, 0.3619], ["C", "2i", 0.2148, 0.1305, 0.2698], ["C", "2i", 0.2277, 0.559, 0.8709], ["C", "2i", 0.2693, 0.5123, 0.6118], ["C", "2i", 0.2911, 0.4307, 0.7943], ["C", "2i", 0.3243, 0.0404, 0.3209], ["C", "2i", 0.3443, 0.7835, 0.0212], ["H", "2i", 0.094, 0.8698, 0.0767], ["H", "2i", 0.101, 0.839, 0.771], ["H", "2i", 0.116, 0.4085, 0.4345], ["H", "2i", 0.119, 0.5295, 0.1882], ["H", "2i", 0.129, 0.2207, 0.5191], ["H", "2i", 0.202, 0.594, 0.4635], ["H", "2i", 0.214, 0.3341, 0.0596], ["H", "2i", 0.2461, 0.3356, 0.8292], ["H", "2i", 0.27, 0.8527, 0.3983], ["H", "2i", 0.2824, 0.6124, 0.6645], ["H", "2i", 0.301, 0.2165, 0.2403], ["H", "2i", 0.353, 0.2348, 0.6204], ["H", "2i", 0.43, 0.5168, 0.5987], ["H", "2i", 0.465, 0.4643, 0.8021], ["H", "2i", 0.474, 0.8655, 0.0761], ["H", "2i", 0.49, 0.0575, 0.3299], ["N", "2i", 0.1489, 0.0194, 0.6979], ["N", "2i", 0.173, 0.3886, 0.67], ["N", "2i", 0.3992, 0.6723, 0.9472]]}}, "measured": ["Measured at 100 K: a = 6.194 Å, b = 9.242 Å, c = 11.680 Å, α = 101.76°, β = 96.95° and γ = 106.29° (Mambanda et al., Acta Crystallographica C, 2007; COD 2016265). The relaxed volume is 4.0% smaller. In the measured cell, the relaxed fractional coordinates put every atom but H within 0.13 Å of its measured place, and every H within 0.26 Å. A measured place of H is often rough, above all where it was found with X-rays, which hardly see H and put it too near the atom that it is bonded to."], "notes_on_the_results": {"notes": ["DFT reaches this structure both by itself and after a learned potential has taken the relaxation's first steps. No distortion of lower symmetry was looked for, except any that an order of spins or orbitals brings, so the crystal may be unstable against one.", "The strongest bonds, judged by their lengths, form separate C₂₈H₃₂N₆ groups, and the shortest contact between those is H–N at 2.26 Å. Between atoms other than H it is C–C at 3.29 Å.", "No moments survive from a start with parallel spins.", "The band gap is indirect, from Γ to a point near k = (0.03, 0.24, −0.46). At their nearest, the two edges' k-points lie 0.28 Å⁻¹ apart. The least direct gap lies at a point near k = (0.01, 0.16, −0.41). Here k is in the reciprocal axes of the conventional cell."]}, "run_times": {"relaxation_and_ground_state": ["The learned potential PET-MAD, first guess at the structure, which DFT may not use (66 atoms): 69 s on 4 vCPUs (AMD EPYC).", "r²SCAN+rVV10 single point, 2 runs (66 atoms, 16 k-points, spin-polarised): 11 to 14 s each on 16 vCPUs (AMD EPYC).", "r²SCAN+rVV10 relaxation, 3 runs (66 atoms): from 13 s (72 k-points, 2 steps) to 25 s (16 k-points, 14 steps) on 16 vCPUs (AMD EPYC), summing to 55 s.", "r²SCAN+rVV10 single point with band energies, 3 runs (66 atoms, 24 k-points): from 10 s (bands at 15 k-points) to 16 s (bands at 85 k-points) on 16 vCPUs (AMD EPYC), summing to 40 s.", "Together these used 37 vCPU-minutes."]}}